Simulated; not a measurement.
{"formula": "C13H20Cl2N2Ru", "space_group": "Cc", "property": "spin–orbit splittings at the band edges", "method": {"name": "r²SCAN with spin–orbit coupling", "program": "dft", "known_error": "In our tests on 11 semiconductors with no atom heavier than tellurium, r²SCAN's split-off energies were typically 5% under the measured ones (in Carrier and Wei, arXiv:cond-mat/0403409), while its gaps are usually too narrow, and its spin splittings have had only one test against measurement (Sakano et al., arXiv:1205.3005)."}, "notes": ["The bands, and so the gap, were made self-consistent with spin–orbit coupling, with no atom moved.", "Coordinates of k are in the reciprocal axes of the conventional cell.", "The remaining notes are on the crystal's structure and ground state.", "In a crystal of molecules, the gap in r²SCAN+rVV10 was typically 35 to 45% narrower than by G₀W₀ in our tests."], "structure": {"cell": {"a": 11.863, "b": 10.876, "c": 11.099, "beta": 93.6}, "sites": [["N", "4a", -0.0032, 0.0866, -0.0082], ["N", "4a", 0.0164, 0.1036, 0.5543], ["H", "4a", 0.0743, 0.1774, 0.1486], ["H", "4a", 0.0988, 0.0621, 0.7269], ["H", "4a", 0.1123, 0.3977, 0.1582], ["H", "4a", 0.118, 0.3335, 0.0119], ["H", "4a", 0.106, 0.4621, 0.4161], ["H", "4a", 0.2048, 0.4707, 0.7545], ["H", "4a", 0.19, 0.2522, 0.431], ["H", "4a", 0.2122, 0.0103, 0.9442], ["H", "4a", 0.2365, 0.1963, 0.583], ["H", "4a", 0.2414, 0.1538, 0.8772], ["H", "4a", 0.2878, 0.3368, 0.7397], ["H", "4a", 0.3273, 0.4759, 0.6715], ["H", "4a", 0.2948, 0.2987, 0.0292], ["H", "4a", 0.3327, 0.0274, 0.86], ["H", "4a", 0.34, 0.2458, 0.1824], ["H", "4a", 0.4286, 0.0365, 0.2005], ["H", "4a", 0.4203, 0.1695, 0.6043], ["H", "4a", 0.4248, 0.1038, 0.4585], ["H", "4a", 0.4398, 0.4357, 0.879], ["H", "4a", 0.4838, 0.3424, 0.4327], ["Ru", "4a", 0.0159, 0.3032, 0.5575], ["C", "4a", 0.0505, 0.0923, 0.1047], ["C", "4a", 0.0619, 0.0265, 0.643], ["C", "4a", 0.0827, 0.4082, 0.0637], ["C", "4a", 0.1169, 0.4696, 0.5137], ["C", "4a", 0.1918, 0.3869, 0.5764], ["C", "4a", 0.1952, 0.2675, 0.5278], ["C", "4a", 0.255, 0.4188, 0.6933], ["C", "4a", 0.2797, 0.0738, 0.9224], ["C", "4a", 0.3367, 0.2292, 0.0859], ["C", "4a", 0.3418, 0.1089, 0.0391], ["C", "4a", 0.4178, 0.0283, 0.1029], ["C", "4a", 0.4541, 0.0933, 0.5531], ["C", "4a", 0.478, 0.4676, 0.9638], ["Cl", "4a", 0.0417, 0.2851, 0.7762], ["Cl", "4a", 0.4894, 0.2107, 0.8413]], "relaxed_in": "r²SCAN+rVV10", "starting_structure": "a measured one from the Crystallography Open Database"}, "values": {"r²SCAN_gap_without_the_coupling_eV": 2.65, "r²SCAN_gap_with_the_coupling_eV": 2.64, "valence_top_at": "zone-boundary point k = (0.5, 0.5, 0)", "conduction_bottom_at": "zone-boundary point k = (0.5, 0.5, 0)", "valence_spin_splitting_meV": 1, "valence_spin_splitting_coefficient_α_eV_Å": "under 0.05", "conduction_spin_splitting_meV": 0, "conduction_spin_splitting_coefficient_α_eV_Å": "under 0.05"}, "ground_state": {"method": "r²SCAN+rVV10", "program": "dft", "energy_above_hull_meV_per_atom": 188, "magnetic_order": "none"}, "notes_on_the_results": {"notes": ["Without the coupling, neither edge is a threefold level that lies clear of the other bands, so no split-off energy is given.", "Spins at the valence edge: the band's two branches lie within 1 meV of each other. Near the zone-boundary point k = (0.5, 0.5, 0) they have no splitting that is linear in k, or one with a coefficient under 0.05 eV Å.", "Spins at the conduction edge: the band's two branches lie within 1 meV of each other. Near the zone-boundary point k = (0.5, 0.5, 0) they have no splitting that is linear in k, or one with a coefficient under 0.05 eV Å. The fit gives about 0.007, which is too small to be resolved here.", "The remaining notes are on the crystal's structure and ground state.", "Its volume ends 6% smaller than in the measured structure from which it began. The calculation leaves out thermal and zero-point expansion."]}, "run_times": {"this_property": ["r²SCAN single point, 2 runs (76 atoms): 20 s (16 k-points) and 48 s (72 k-points) on 16 vCPUs (Intel Xeon).", "r²SCAN single point with band energies, 2 runs (76 atoms, 16 k-points): 47 s (bands at 32 k-points) and 62 s (bands at 60 k-points) on 16 vCPUs (Intel Xeon).", "r²SCAN+SOC single point with band energies (76 atoms, 16 k-points, with a search for the band edges over many further k-points): 4.9 min on 16 vCPUs (Intel Xeon).", "Together these used 2.1 vCPU-hours."]}}